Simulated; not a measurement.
{"formula": "Ag2Ga2Te3S", "space_group": "C2", "property": "surface energy and band edges", "of": {"face": "(0 0 1)", "terminations": ["Te, with Ga at 0.69 Å beneath it as cut", "Ag, with Te at 0.97 Å beneath it as cut"]}, "method": {"name": "r²SCAN+rVV10 on a slab, with HSE06 for the band edges that are marked so", "program": "dft", "known_error": "In our tests on ten faces, ionisation energies were on average 0.4 eV off in HSE06 and 0.8 in r²SCAN, and up to 1.1 and 1.7 too low (MgO), and seven faces' affinities 0.3 and 0.4 eV off on average, and up to 0.9 and 1.2; the surface energy is untested."}, "notes": ["The cut breaks 4.9 Ag–Te (2.75 to 2.80 Å), 2.5 Ag–S (2.52 Å) and 2.5 Ga–Te (2.63 Å) bonds per nm², for the two new faces together.", "The slab's two sides differ, so its energy and stress are their means, and any pair of numbers is in the order of the terminations.", "The slab is bare and stoichiometric. A learned potential (PET-OMat) chose its cut and starting positions, from which r²SCAN+rVV10 relaxed it, with its middle held. A reconstruction may have been missed.", "The remaining notes are on the crystal's structure and ground state.", "r²SCAN+rVV10 puts Cu's and Ag's filled d levels too high, so such a compound's gap is typically 0.6 to 1.1 eV too narrow, and can close.", "With spin–orbit coupling a gap in r²SCAN+rVV10 is usually too narrow, so it needn't be nearer the real one than the gap without."], "caution": "Some of these results are doubtful; see the notes after them.", "values": {"mean_surface_energy_J_per_m2": 0.46, "ionisation_energy_eV": [5.38, 5.14], "electron_affinity_eV": [4.44, 4.2], "ionisation_energy_hse06_eV": [5.66, 5.41], "electron_affinity_hse06_eV": [4.22, 3.97], "mean_tensile_surface_stress_averaged_over_directions_N_per_m": 0.2, "outer_atoms_move_out_from_slab_middle_A": [{"Te": 0.03}, {"Ag": -1.16}]}, "structure": {"cell": {"a": 12.958, "b": 6.262, "c": 6.096, "beta": 116.7}, "sites": [["Ag", "4c", 0.1103, 0, 0.8224], ["Ga", "4c", 0.1204, 0.469, 0.3841], ["Te", "2a", 0, 0.7094, 0], ["Te", "4c", 0.2462, 0.2209, 0.2574], ["S", "2b", 0, 0.276, 0.5]], "relaxed_in": "r²SCAN+rVV10", "starting_structure": "a calculated one, made by putting other elements into a structure from the Materials Project or the Crystallography Open Database and relaxing it with the learned potential PET-OMat", "slab": {"atoms": 32, "thickness_A": 21.8, "surface_cell": {"a": 6.26, "b": 7.2, "gamma": 115.8}}}, "ground_state": {"method": "r²SCAN+rVV10", "program": "dft", "energy_above_hull_meV_per_atom": 20, "magnetic_order": "none"}, "notes_on_the_results": {"notes": ["Relaxing moves Ag atoms by up to 1.3 Å, so the values are of a face that has rearranged, and may no longer end as it was cut.", "The values leave out spin–orbit coupling, which takes the crystal's gap from 0.94 to 0.83 eV, and can move both band edges.", "Another cut of this face gives 0.55 J/m²."]}, "run_times": {"this_property": ["The learned potential PET-OMat, first guess at the structure, which DFT may not use (8 atoms): 11 s on 4 vCPUs (Intel Xeon).", "The learned potential PET-OMat, screening and relaxations of candidate slabs, 3 runs (at most 128 atoms): from 45 s (1 face) to 4.0 min (15 faces) on 16 vCPUs (Intel Xeon), summing to 5.7 min.", "r²SCAN+rVV10 single point, 18 runs: from 17 s (8 atoms, 140 k-points) to 3.4 min (48 atoms, 15 k-points, cell with vacuum) on 4 vCPUs, summing to 31 min.", "r²SCAN+rVV10 relaxation in a fixed cell, 3 runs (24 atoms, 16 k-points, cell with vacuum): from 2.0 min (6 steps) to 5.2 min (5 steps) on 4 vCPUs (Intel Xeon), summing to 10 min.", "r²SCAN+rVV10 relaxation in a fixed cell, 2 runs (16 k-points, cell with vacuum): 5 s (24 atoms, 6 steps) and 6 s (32 atoms, 7 steps) on one H100 GPU.", "r²SCAN+rVV10 relaxation in a fixed cell, 4 runs (cell with vacuum): from 40 s (24 atoms, 16 k-points, 7 steps) to 2.0 min (48 atoms, 8 k-points, 8 steps) on 16 vCPUs, summing to 6.0 min.", "r²SCAN+rVV10 single point with band energies, 6 runs (cell with vacuum): from 49 s (32 atoms, 20 k-points, bands at 20 k-points) to 2.4 min (64 atoms, 15 k-points, bands at 14 k-points) on 16 vCPUs (AMD EPYC), summing to 7.7 min.", "r²SCAN+rVV10 single point with band energies (8 atoms, 75 k-points, bands at 1 k-point): 12 s on 4 vCPUs (AMD EPYC).", "HSE06 single point with band energies (8 atoms, 75 k-points, bands at 1 k-point): 36 s on 16 vCPUs (AMD EPYC).", "HSE06 single point (8 atoms, 75 k-points): 93 s on 16 vCPUs (AMD EPYC).", "r²SCAN+rVV10 single point, 9 runs (cell with vacuum): from 12 s (24 atoms, 9 k-points) to 67 s (64 atoms, 15 k-points) on 16 vCPUs (AMD EPYC), summing to 4.1 min.", "HSE06 single point, 6 runs (cell with vacuum): from 73 s (24 atoms, 9 k-points) to 5.1 min (48 atoms, 6 k-points) on 16 vCPUs (AMD EPYC), summing to 12 min.", "r²SCAN+rVV10 relaxation in a fixed cell, 3 runs (cell with vacuum): from 56 s (32 atoms, 16 k-points, 6 steps) to 2.3 min (64 atoms, 8 k-points, 8 steps) on 16 vCPUs, summing to 5.1 min.", "r²SCAN+rVV10 single point with band energies (8 atoms, 100 k-points, bands at 1 k-point): 15 s on 4 vCPUs (Intel Xeon 6975P-C).", "Together these used 14 vCPU-hours and 11 s of an H100.", "These runs were for 6 cuts of its faces together."]}}